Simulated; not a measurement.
{"formula": "Ti2Fe2Co2InAl", "space_group": "P-4m2", "property": "magnetic ground state among collinear orders", "method": {"name": "r²SCAN", "program": "dft", "known_error": "On metals of V to Ni other than oxides and halides in our tests, it told rightly whether a magnet has a net moment or is an antiferromagnet in 82 of 96, made strong magnets' net moments 14% too large on average, and gave moments to 13 of 22 that have no magnetic order. Its competing phases and elements may have used any of our builds. Put on one zero, their energies agreed within 0.13 meV per atom in nine of ten, but about one magnetic run in fifty ended in another state."}, "notes": ["The moments are spins alone, and a site's is that within a sphere whose radius is about 0.4 of its atom's shortest bond.", "r²SCAN puts the magnetic metals Cr, Fe and Co too low in energy beside many of their compounds, so one that has been made can seem unstable, most of all where that element is among its competing phases.", "Plain r²SCAN's moments in the antiferromagnetic metals that we tested were about right where the measured ones are large, but 1 to 2 μB too high where those are about 2 μB or less. Plain r²SCAN also gives moments, small or large, to many metals that have no magnetic order."], "caution": "Some of these results are doubtful; see the notes after them.", "structure": {"cell": {"a": 4.275, "c": 5.888}, "sites": [["Ti", "1a", 0, 0, 0], ["Ti", "1c", 0.5, 0.5, 0.5], ["Fe", "2g", 0, 0.5, 0.2616], ["Co", "2g", 0, 0.5, 0.735], ["In", "1b", 0.5, 0.5, 0], ["Al", "1d", 0, 0, 0.5]], "relaxed_in": "r²SCAN", "starting_structure": "a calculated one from the Open Quantum Materials Database"}, "values": {"magnetic_order": "antiferromagnetic", "kind_of_order_is_decided_in_this_method": true, "net_moment_μB_per_formula_unit": 0.0, "site_moments_μB": {"Fe": [2.16, -2.16], "Co": [1.21, -1.21]}, "list_of_orders": [{"order": "the ground state's order (spins opposed in all of the Co–Fe pairs at 2.79 Å, none at 3.02 Å and all at 3.10 Å)", "energy_meV_per_magnetic_atom": -80}, {"order": "spins opposed in none of the Co–Fe pairs at 2.79 Å, none at 3.02 Å and all at 3.10 Å", "energy_meV_per_magnetic_atom": -37}, {"order": "Co opposed to Fe (spins opposed in all of the Co–Fe pairs at 2.79 Å, all at 3.02 Å and all at 3.10 Å) (1.1 μB on Fe)", "energy_meV_per_magnetic_atom": -34}, {"order": "spins opposed in all of the Co–Fe pairs at 2.79 Å, none at 3.02 Å and none at 3.10 Å", "energy_meV_per_magnetic_atom": -26}, {"order": "parallel spins on Fe and Co with Ti1 and Ti2 opposed", "energy_meV_per_magnetic_atom": 0}]}, "ground_state": {"method": "r²SCAN", "program": "dft", "energy_above_hull_meV_per_atom": 140}, "notes_on_the_results": {"notes": ["By their coarse meshes of k-points, the list's energies can be several meV off.", "Spins are opposed in all of the Co–Fe pairs at 2.79 Å and in none at 3.02 Å. The spins form alternating (001) layers, 2.8 to 3.1 Å apart.", "This is the lowest state found from 26 collinear starts. The list's distances and energies, per Fe or Co atom, are from rougher runs with fewer k-points, on one structure close to the final one. With the two compared states relaxed and with the full k-points, this state lies 75 meV per Fe or Co atom below the state whose large Fe and Co spins are parallel."]}}